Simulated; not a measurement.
{"formula": "La5Si2As2", "space_group": "Cmce", "property": "plasma frequency and Fermi velocity", "method": {"name": "r²SCAN+rVV10", "program": "The DFT code and BoltzTraP2 26.3.1", "known_error": "In our tests on 28 metals, its plasma frequencies missed the measured ones by 13% in the median and were mostly too high, most of all in the magnets Fe and FeSn, at 1.7 and 2.6 times the measured."}, "notes": ["BoltzTraP2 interpolated the bands from 1313 irreducible k-points. The sums over the Fermi surface are at 300 K, without spin–orbit coupling. The plasma frequency is Drude's, unscreened. All electrons are taken to have one mean free path λ, which isn't calculated. Correlations that make electrons heavier are left out.", "These are the figures of the magnetic order that is given, and can change much with that order."], "caution": "The crystal's structure or ground state is in some doubt; see the notes after the results.", "structure": {"cell": {"a": 15.324, "b": 8.023, "c": 8.106}, "sites": [["La", "4a", 0, 0, 0], ["La", "16g", 0.1388, 0.1767, 0.3285], ["Si", "8f", 0, 0.1107, 0.611], ["As", "8d", 0.203, 0, 0]], "relaxed_in": "r²SCAN+rVV10", "starting_structure": "a calculated one from the Alexandria database"}, "values": {"plasma_frequency_eV": 1.78, "rms_fermi_velocity_1e5_m_per_s": 2.13, "resistivity_times_mean_free_path_1e-16_ohm_m2": 36.1, "lowest_plasma_frequency_eV": 1.59, "highest_plasma_frequency_eV": 1.89, "resistivity_times_mean_free_path_along_best_axis_1e-16_ohm_m2": 32.1, "resistivity_times_mean_free_path_along_worst_axis_1e-16_ohm_m2": 44.0, "spin_polarisation_of_current_percent": 40}, "ground_state": {"method": "r²SCAN+rVV10", "program": "dft", "energy_above_hull_meV_per_atom": 13, "magnetic_order": "ferromagnetic"}, "notes_on_the_results": {"notes": ["The plasma frequency is 1.89 eV along b, 1.86 along c and 1.59 along a, with a root mean square of 1.78.", "The resistivity times λ is 32.1 × 10⁻¹⁶ Ω m² along b, 34.1 along c and 44.0 along a, with a harmonic mean of 36.1.", "The mean plasma frequency is 1.49 eV for the majority spin and 0.98 eV for the minority spin, which add in squares. In these sums the two spins have 0.36 and 0.38 states per eV and atom, with root-mean-square velocities of 2.56 and 1.62 × 10⁵ m/s. With one relaxation time, the current's spin polarisation is 40%, in favour of the majority spin.", "The remaining notes are on the crystal's structure and ground state.", "DFT often gives a metal weak moments that the real one lacks, so this one's may not be real."]}, "run_times": {"this_property": ["r²SCAN+rVV10 single point with band energies, 10 runs (18 atoms, 200 k-points, spin-polarised): from 62 s (bands at 36 k-points) to 4.4 min (bands at 656 k-points) on 16 vCPUs (AMD EPYC), summing to 25 min.", "BoltzTraP2, band interpolation and Boltzmann transport, 5 runs (18 atoms): from 3 s (17 bands, 36 irreducible k-points) to 14 s (17 bands, 1,313 irreducible k-points) on 4 vCPUs (AMD EPYC), summing to 29 s.", "Together these used 6.7 vCPU-hours."]}}